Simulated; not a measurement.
{"formula": "C14H10N2O4S", "space_group": "P-1", "property": "relaxed structure and formation energy", "method": {"name": "r²SCAN+rVV10", "program": "dft", "known_error": "On molecular and organic crystals with hydrogen in our tests, none with a Hubbard U, it put 14 formation energies 0.1 eV per atom below their measured enthalpies, and made volumes 5% too small, on average. Its competing phases and elements may have used any of our builds. Put on one zero, their energies agreed within 0.13 meV per atom in nine of ten, but about one magnetic run in fifty ended in another state."}, "notes": ["The hull is built from a list of measured and predicted phases of these elements, in the same method. Most of those were relaxed by a learned potential and then loosely by DFT, which in a few left the potential's cell as it was.", "The formation energy leaves out zero-point energy, which matters with so much hydrogen.", "The cohesive energy is relative to free atoms, and not to free molecules.", "An organic compound can lie far above the hull and still keep, since its bonds change only over high barriers.", "The groups are judged by their atoms' distances, and leave out bonds to metals.", "A label such as C1 counts that element's sites, in the structure's order.", "The formation energy is relative to graphite, H₂ molecules, O₂ molecules, N₂ molecules and orthorhombic S₈.", "Our list of phases has no other structure of this formula, so none was compared.", "In a crystal of molecules, the gap in r²SCAN+rVV10 was typically 35 to 45% narrower than by G₀W₀ in our tests."], "values": {"formation_energy_eV_per_atom": -0.109, "energy_above_hull_meV_per_atom": 363, "cohesive_energy_eV_per_atom": 5.12, "band_gap_eV": 2.32, "gap_is_direct": true, "least_direct_gap_eV": 2.32, "density_g_per_cm3": 1.6, "volume_Å3_per_atom": 10.12, "magnetic_order": "none", "covalent_groups_of_non_metals_per_formula_unit": {"C14H10N2O4S": 1}, "dimensions_of_bonding": 0, "is_polar": false, "nearest_neighbours_Å": {"C–H": 1.08, "O–N": 1.23, "C–C": 1.36, "C–N": 1.4, "O–S": 1.43}, "neighbours": {"C1, C2, C3, C5, C6, C8, C9, C10 and C13": "1 H at 1.08 Å and 2 C at 1.36 to 1.43 Å (C–C–C 108 to 121°)", "C4": "2 C at 1.39 Å (123° apart) and 1 S at 1.75 Å", "C7 and C12": "2 C at 1.38 to 1.42 Å and 1 N at 1.40 to 1.45 Å", "C11": "3 C (1 at 1.40, 1 at 1.42 and 1 at 1.43 Å)", "C14": "1 H at 1.08 Å, 1 C at 1.36 Å and 1 N at 1.40 Å (C–C–N 110°)", "H1, H2, H3, H4, H5, H6, H7, H8, H9 and H10": "1 C at 1.08 Å", "O1 and O2": "1 N at 1.23 Å", "O3 and O4": "1 S at 1.43 Å", "N1": "2 O at 1.23 Å (123° apart) and 1 C at 1.45 Å", "N2": "2 C at 1.40 Å (108° apart) and 1 S at 1.69 Å", "S": "2 O at 1.43 Å (121° apart), 1 N at 1.69 Å and 1 C at 1.75 Å"}, "lowest_mixture_of_other_formulas": [{"formula": "C", "share_of_atoms": 0.435}, {"formula": "(NH4)2CO3·H2O", "space_group": "Pnma", "share_of_atoms": 0.274, "formation_energy_eV_per_atom": -0.855, "structure_is_from": "OQMD"}, {"formula": "(NH4)2SO4", "space_group": "Pna2_1", "share_of_atoms": 0.181, "formation_energy_eV_per_atom": -0.92, "structure_is_from": "the Materials Project"}, {"formula": "(NH4)2S5", "space_group": "P2_1/c", "share_of_atoms": 0.06, "formation_energy_eV_per_atom": -0.3, "structure_is_from": "the Materials Project"}, {"formula": "H2O", "space_group": "R-3", "share_of_atoms": 0.048, "formation_energy_eV_per_atom": -1.067, "structure_is_from": "the Materials Project"}], "energy_above_that_mixture_meV_per_atom": 363}, "structure": {"cell": {"a": 7.742, "b": 7.878, "c": 11.271, "alpha": 78.99, "beta": 88.65, "gamma": 68.62}, "sites": [["C", "2i", 0.0114, 0.1152, 0.3228], ["C", "2i", 0.1005, 0.2553, 0.5132], ["C", "2i", 0.0846, 0.7036, 0.5178], ["C", "2i", 0.1258, 0.775, 0.6127], ["C", "2i", 0.1955, 0.0782, 0.354], ["C", "2i", 0.1994, 0.4281, 0.1057], ["C", "2i", 0.2064, 0.6038, 0.0605], ["C", "2i", 0.2393, 0.1482, 0.4486], ["C", "2i", 0.2551, 0.2936, 0.0355], ["C", "2i", 0.2692, 0.6526, 0.9474], ["C", "2i", 0.3171, 0.3368, 0.9198], ["C", "2i", 0.3242, 0.5159, 0.8789], ["C", "2i", 0.3811, 0.2346, 0.8252], ["C", "2i", 0.425, 0.3479, 0.7322], ["H", "2i", 0.0236, 0.9428, 0.7485], ["H", "2i", 0.1356, 0.3052, 0.5888], ["H", "2i", 0.1507, 0.4006, 0.1953], ["H", "2i", 0.1946, 0.6208, 0.4682], ["H", "2i", 0.2494, 0.1574, 0.0691], ["H", "2i", 0.2749, 0.7889, 0.9175], ["H", "2i", 0.3041, 0.994, 0.3043], ["H", "2i", 0.3828, 0.1197, 0.4726], ["H", "2i", 0.3936, 0.0934, 0.8256], ["H", "2i", 0.4759, 0.3261, 0.6442], ["O", "2i", 0.0902, 0.7024, 0.2358], ["O", "2i", 0.1583, 0.8957, 0.0967], ["O", "2i", 0.3807, 0.8473, 0.7201], ["O", "2i", 0.4755, 0.6521, 0.5622], ["N", "2i", 0.1477, 0.7429, 0.1359], ["N", "2i", 0.3976, 0.5182, 0.7644], ["S", "2i", 0.3586, 0.7134, 0.6579]], "relaxed_in": "r²SCAN+rVV10", "before_relaxation": {"source": "a measured one from the Crystallography Open Database", "space_group": "P-1", "cell": {"a": 7.885, "b": 7.997, "c": 11.518, "alpha": 81.2, "beta": 88.92, "gamma": 70.22}, "sites": [["C", "2i", 0.0021, 0.1187, 0.3186], ["C", "2i", 0.0877, 0.2549, 0.5092], ["C", "2i", 0.0891, 0.7027, 0.5248], ["C", "2i", 0.1296, 0.7704, 0.6208], ["C", "2i", 0.1798, 0.0786, 0.3543], ["C", "2i", 0.2117, 0.4018, 0.092], ["C", "2i", 0.2134, 0.575, 0.0565], ["C", "2i", 0.221, 0.147, 0.4483], ["C", "2i", 0.2661, 0.2779, 0.017], ["C", "2i", 0.2693, 0.6324, 0.9486], ["C", "2i", 0.3237, 0.3274, 0.9042], ["C", "2i", 0.3245, 0.5043, 0.8734], ["C", "2i", 0.3863, 0.2376, 0.8053], ["C", "2i", 0.4236, 0.3527, 0.7205], ["H", "2i", 0.0322, 0.9311, 0.7498], ["H", "2i", 0.1212, 0.3041, 0.5783], ["H", "2i", 0.1706, 0.3672, 0.1719], ["H", "2i", 0.1899, 0.6246, 0.4799], ["H", "2i", 0.2668, 0.1517, 0.0423], ["H", "2i", 0.2704, 0.7582, 0.9247], ["H", "2i", 0.2791, 0.9978, 0.3088], ["H", "2i", 0.3518, 0.114, 0.4728], ["H", "2i", 0.4014, 0.1097, 0.8008], ["H", "2i", 0.4672, 0.3245, 0.6408], ["O", "2i", 0.1091, 0.6566, 0.2349], ["O", "2i", 0.1508, 0.8617, 0.1041], ["O", "2i", 0.3785, 0.8352, 0.7339], ["O", "2i", 0.4694, 0.6603, 0.5707], ["N", "2i", 0.1521, 0.7085, 0.138], ["N", "2i", 0.3923, 0.5177, 0.7599], ["S", "2i", 0.3563, 0.7092, 0.6665]]}}, "measured": ["Measured at 296 K: a = 7.885 Å, b = 7.997 Å, c = 11.518 Å, α = 81.20°, β = 88.92° and γ = 70.22° (Kishbaugh et al., Acta Crystallographica E, 2006; COD 2211643). The relaxed volume is 7.0% smaller. In the measured cell, the relaxed fractional coordinates put the farthest atom 0.40 Å from its measured place."], "notes_on_the_results": {"notes": ["DFT reaches this structure both by itself and after a learned potential has taken the relaxation's first steps. No distortion of lower symmetry was looked for, except any that an order of spins or orbitals brings, so the crystal may be unstable against one.", "Its volume ends 7% smaller than in the measured structure from which it began. The calculation leaves out thermal and zero-point expansion.", "The strongest bonds, judged by their lengths, form separate C₁₄H₁₀O₄N₂S groups, and the shortest contact between those is H–H at 2.08 Å. Between atoms other than H it is O–O at 2.91 Å.", "No moments survive from a start with parallel spins.", "The band gap is direct, at Γ. The conduction bands are as low at the zone-boundary point k = (0, 0, 0.5), to within 0.01 eV. Here k is in the reciprocal axes of the conventional cell."]}, "run_times": {"relaxation_and_ground_state": ["The learned potential PET-MAD, first guess at the structure, which DFT may not use (62 atoms): 50 s on 4 vCPUs (Intel Xeon).", "r²SCAN+rVV10 single point, 2 runs (62 atoms, 18 k-points, spin-polarised): 12 to 26 s each on 16 vCPUs.", "r²SCAN+rVV10 relaxation, 4 runs (62 atoms): from 22 s (18 k-points, 2 steps) to 83 s (18 k-points, 17 steps) on 16 vCPUs (Intel Xeon), summing to 3.1 min.", "r²SCAN+rVV10 single point with band energies, 2 runs (62 atoms, 18 k-points): 24 s (bands at 95 k-points) and 40 s (bands at 53 k-points) on 16 vCPUs.", "Together these used 80 vCPU-minutes."]}}